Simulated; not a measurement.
{"film": "silicon-rich hydrogenated amorphous silicon nitride (SiN:H) with 13% H", "gas": "H₂", "bond": "Si–N", "reaction": "Si–N + H₂ → Si–H + H–N", "method": "Plane-wave PAW DFT in VASP 6.6.1, at Γ, in fixed periodic cells with one molecule and no spin. The learned potential PET-MAD, with D3(BJ), proposed paths from each bond's roomiest sides, chose the bonds that DFT repeats, and chose the optimiser's steps. r²SCAN+rVV10 converged every minimum and saddle on its own forces at 400 eV, and relaxed down both sides of each saddle. Vibrations, and the energies that an outcome or a doubt quotes, are also at those settings. The other energies are single points at those structures, at 600 eV and with harder PAW datasets for most non-metals, in r²SCAN+rVV10, r²SCAN, rev-vdW-DF2 and PBE0-D3(BJ), of which the last three may prefer other structures. The top and the products were also tried as a triplet and with opposed spins, in r²SCAN+rVV10.", "cells": "The film is modelled by 5 periodic cells, with no surface, which were chosen from 12 for a low energy and a wide gap. Each was built from chosen groups, with no dangling bond, by Wooten, Winer and Weaire's bond switching on our own rough springs, at a chosen 2.6 g/cm³, so its chemistry is assumed, and a deposited film has more defects. The learned potential PET-MAD-S 1.6 then relaxed each, with or without a brief anneal, and kept whichever of 50 or more local disturbances lowered it, and r²SCAN+rVV10 relaxed it to zero stress. This record uses 3 of them, with their atoms relaxed again in VASP.", "atoms_in_a_cell": {"Si": 52, "N": 56, "H": 16}, "check_against_measurements": "These reactions missed our check against the literature, which is thin, and covers only H₂O and H₂ at Si–O, Ge–O, Si–Si and Si–N. With zero-point energies, r²SCAN+rVV10's lowest energies of reaction were 0.5 to 1.6 eV under four measured enthalpies, in silica, a sodium silicate and amorphous silicon, with one sign right. That mean error of 1.1 eV, or 530% of their size, misses both our first mark of 35% and the looser 0.3 eV that replaced it. Looking afterwards, we found each measured value between our lowest and typical ones, so these quickly made cells' most strained bonds are probably weaker than those that such measurements see. Only two of three measured orders were right, as H₂ came out harder to free from silicon than from its nitride. Two barriers met their mark of 25% on average, which says little: H₂'s release from silicon was 36% too high, and SiO₂'s typical barrier for H₂O matched a value that a model only extrapolates from the growth of cracks.", "known_errors": "In 14 such reactions of small molecules, all four functionals put the top too low against CCSD(T), by 0.16 to 0.23 eV on average (12 to 18%). So their agreement doesn't bound the error, and a rate may be 10³ to 10⁴ times too high at 25 °C, though tunnelling would raise the true one. Their energies of reaction were 0.03 to 0.05 eV off (4 to 8%). At 26 bonds in films, none of them a sulphide or selenide, our second DFT code agreed in r²SCAN+rVV10 to about 0.01 eV (1 to 2%). So did a 2×2×2 mesh, but for In₂O₃ and silicon's Si–Si, where it was 0.05 to 0.08 eV higher (3 to 13%). The search can miss the molecule's lowest pose near a bond, which leaves a barrier too low. The rest is by the learned potential. In a cell twice as wide, tops moved by 0.05 eV on average (3%) and products by 0.08 eV (13%), mostly down. The choice of random bonds leaves a typical value unsure by about 0.2 eV (11% of a top, and 27% of an energy of reaction), and a lowest value depends on these cells' few most strained bonds. In eight cases of silicon's compounds with no metal, a search with twice the effort moved no lowest or median top or energy of reaction by over 0.07 eV (7% of their mean size).", "definitions": "The molecule H–Y splits across one of the film's bonds M–X, to give M–Y and X–H. Here M is Si, X is N, and Y is the molecule's other H. Energies over the free gas include the strain of making room in a cell of fixed volume, which a surface would spare, and which can outweigh the bonds' own energies in a dense film or for a large molecule. The molecule reacts alone, inside the film. A second molecule, a surface, a charge or a radical can lower the barrier greatly. Other reactions, as where H goes to an atom that isn't bonded to M, weren't searched, and may be easier or end lower. These products too may lie lower once they have moved further apart. The top is the path's highest saddle, and the barrier counts from the lowest minimum found before it, which is usually the intact molecule near the bond or bound to M. Its way through the film to that minimum isn't included, and may be the slower step. The potential also proposed other forms of the molecule and of the products near the path's two ends, and the ways between those and the path weren't followed. The energy of reaction is that of the products' lowest form found. Where the film relaxed lower once the gas was taken away, energies count from that. Rates are for one bond, by harmonic transition-state theory, with no tunnelling or back reaction. Only the molecule, M, X and X's own H vibrate, none more softly than 60 cm⁻¹. A prefactor goes with the barrier as given, and so holds the zero-point term. The rate at 1 bar is the rate once there times the chance that a molecule is there, in equilibrium with an ideal gas, and free energies have each gas at 1 bar. The film needn't last at these temperatures.", "search": "The cells have 492 such bonds. The potential searched 24 at random, and 24 more whose tops or products were their cell's lowest in a quicker look at the rest. At the random ones it found a saddle at 18, products that didn't last at 4, other bonds reacting too or instead at 1 and the molecule splitting at another bond first at 1. Those counts aren't DFT's.", "summary_eV": {"the lowest top over the free gas": {"r²SCAN+rVV10": 1.21, "r²SCAN": 1.3, "rev-vdW-DF2": 1.32, "PBE0-D3(BJ)": 1.07}, "the barrier at the bond with the lowest top": {"r²SCAN+rVV10": 1.32, "r²SCAN": 1.31, "rev-vdW-DF2": 1.44, "PBE0-D3(BJ)": 1.23}, "the lowest energy of reaction": {"r²SCAN+rVV10": -0.72, "r²SCAN": -0.64, "rev-vdW-DF2": -0.52, "PBE0-D3(BJ)": -0.95}, "a typical top over the free gas": {"r²SCAN+rVV10": 2.47, "r²SCAN": 2.59, "rev-vdW-DF2": 2.42, "PBE0-D3(BJ)": 2.39, "note": "It's over 3 bonds. M and X stay bonded at 1 of them. A doubt at one of them: The path's stretches weren't all joined by saddles' own descents, so it may have a further hump."}, "a typical barrier": {"r²SCAN+rVV10": 2.35, "r²SCAN": 2.35, "rev-vdW-DF2": 2.29, "PBE0-D3(BJ)": 2.34, "note": "It's over 3 bonds. M and X stay bonded at 1 of them. A doubt at one of them: The path's stretches weren't all joined by saddles' own descents, so it may have a further hump."}, "a typical energy of reaction": {"r²SCAN+rVV10": 1.11, "r²SCAN": 1.21, "rev-vdW-DF2": 1.12, "PBE0-D3(BJ)": 0.95, "note": "It's over 3 bonds. M and X stay bonded at 1 of them."}}, "methods_agree_on": {"the sign of the lowest energy of reaction": true, "the sign of a typical energy of reaction": true, "the order of the bonds' tops": true, "the order of their energies of reaction": false}, "bonds": [{"cell": 1, "atoms_M_and_X": [3, 100], "chosen_for": "being typical", "outcome": "The path has 2 saddles.", "over_the_free_gas_and_the_bare_film_eV": {"before the top": {"r²SCAN+rVV10": -0.15, "r²SCAN": -0.04, "rev-vdW-DF2": -0.16, "PBE0-D3(BJ)": -0.19}, "top": {"r²SCAN+rVV10": 2.62, "r²SCAN": 2.74, "rev-vdW-DF2": 2.52, "PBE0-D3(BJ)": 2.57}, "products": {"r²SCAN+rVV10": 1.12, "r²SCAN": 1.23, "rev-vdW-DF2": 1.08, "PBE0-D3(BJ)": 1.02}}, "barrier_eV": {"r²SCAN+rVV10": 2.77, "r²SCAN": 2.77, "rev-vdW-DF2": 2.68, "PBE0-D3(BJ)": 2.76}, "r²SCAN+rVV10": {"zero-point_energies_to_add_eV": {"before the top": 0.04, "top": 0.11, "products": 0.26}, "top's_imaginary_wavenumber_with_the_rest_of_the_film_held_per_cm": 583, "each_step's_start,_saddle_and_end_over_the_path's_start,_at_the_search's_settings,_eV": [[0.0, 2.76, 2.67], [2.42, 2.53, 1.28]], "bare_film": {"M's_neighbours_Å": "N 1.72, N 1.72, N 1.74, N 1.75", "X's_neighbours_Å": "Si 1.73, Si 1.75, Si 1.75", "angles_at_X_from_M_degrees": [125, 127], "distances_Å": {"M–X": 1.75}, "Bader_charges": {"M": 3.1, "X": -2.33}, "gap_at_Γ_eV": {"r²SCAN+rVV10": 2.51, "PBE0-D3(BJ)": 3.99}}, "before the top": {"distances_Å": {"M–X": 1.75, "M–Y": 4.15, "Y–H": 0.75, "X–H": 3.26}, "Bader_charges": {"M": 3.1, "X": -2.33, "Y": 0.0, "H": -0.01}, "Y's_neighbours_Å": "H 0.75", "gap_at_Γ_eV": {"r²SCAN+rVV10": 2.51, "PBE0-D3(BJ)": 3.99}}, "top": {"distances_Å": {"M–X": 1.87, "M–Y": 2.99, "Y–H": 1.12, "X–H": 1.21}, "Bader_charges": {"M": 3.08, "X": -2.13, "Y": -0.56, "H": 0.39}, "other_bonds_changed": {"made": {"Si–H(Y)": 1}}, "gap_at_Γ_eV": {"r²SCAN+rVV10": 2.43, "PBE0-D3(BJ)": 3.91}}, "products": {"distances_Å": {"M–X": 2.93, "M–Y": 1.47, "Y–H": 3.17, "X–H": 1.02}, "Bader_charges": {"M": 3.0, "X": -1.97, "Y": -0.69, "H": 0.44}, "Y's_neighbours_Å": "Si 1.47", "gap_at_Γ_eV": {"r²SCAN+rVV10": 2.54, "PBE0-D3(BJ)": 4.01}}, "atoms_about_M_at_the_top_Å": "Si(M) 0.00 0.00 0.00; N -0.57 -0.41 1.54; N 1.66 -0.40 -0.07; N -0.35 1.65 -0.29; N(X) -0.72 -0.80 -1.54; H(H) -1.13 0.23 -2.01; Si 1.09 2.49 -0.71; Si 2.44 0.12 -1.52; Si -2.18 0.03 1.87; H(Y) -1.71 1.19 -2.15; Si -2.08 2.04 -0.73; Si 0.38 -1.75 -2.63; Si -2.33 -1.62 -1.69; N 1.82 -0.87 -2.85; H 0.54 -2.99 -1.87; H -3.01 -0.73 -2.66; H -3.33 2.24 -1.53; N -2.16 -3.14 -2.53; N -0.34 -2.07 -4.17", "rates": {"25 °C": {"log10_prefactor_per_s": 10.0, "log10_rate_once_there_per_s": -36.9, "log10_rate_at_1_bar_per_s": -38.7, "its_range_over_the_methods": [-40.5, -36.9], "free_energy_of_reaction_eV": 1.68}, "400 °C": {"log10_prefactor_per_s": 9.8, "log10_rate_once_there_per_s": -11.0, "log10_rate_at_1_bar_per_s": -13.6, "its_range_over_the_methods": [-14.5, -12.9], "free_energy_of_reaction_eV": 2.17}, "900 °C": {"log10_prefactor_per_s": 9.5, "log10_rate_once_there_per_s": -2.4, "log10_rate_at_1_bar_per_s": -5.1, "its_range_over_the_methods": [-5.6, -4.7], "free_energy_of_reaction_eV": 2.83}}}, "doubts": ["Some of these results are doubtful; see the notes after them."], "notes_on_the_results": {"doubts": ["The path's stretches weren't all joined by saddles' own descents, so it may have a further hump."]}}, {"cell": 1, "atoms_M_and_X": [23, 80], "chosen_for": "a low top", "outcome": "The path has one saddle. M and X stay bonded in the products.", "over_the_free_gas_and_the_bare_film_eV": {"before the top": {"r²SCAN+rVV10": 0.23, "r²SCAN": 0.33, "rev-vdW-DF2": 0.27, "PBE0-D3(BJ)": 0.12}, "top": {"r²SCAN+rVV10": 1.31, "r²SCAN": 1.42, "rev-vdW-DF2": 1.35, "PBE0-D3(BJ)": 1.19}, "products": {"r²SCAN+rVV10": 0.66, "r²SCAN": 0.76, "rev-vdW-DF2": 0.75, "PBE0-D3(BJ)": 0.45}}, "barrier_eV": {"r²SCAN+rVV10": 1.09, "r²SCAN": 1.09, "rev-vdW-DF2": 1.07, "PBE0-D3(BJ)": 1.07}, "r²SCAN+rVV10": {"zero-point_energies_to_add_eV": {"before the top": 0.12, "top": 0.09, "products": 0.26}, "top's_imaginary_wavenumber_with_the_rest_of_the_film_held_per_cm": 1333, "bare_film": {"M's_neighbours_Å": "N 1.74, N 1.79, Si 2.28, Si 2.42", "X's_neighbours_Å": "Si 1.73, Si 1.79, Si 1.81", "angles_at_X_from_M_degrees": [112, 115], "distances_Å": {"M–X": 1.79}, "Bader_charges": {"M": 1.44, "X": -2.29}, "gap_at_Γ_eV": {"r²SCAN+rVV10": 2.51, "PBE0-D3(BJ)": 3.99}}, "before the top": {"distances_Å": {"M–X": 1.79, "M–Y": 2.93, "Y–H": 0.75, "X–H": 2.29}, "Bader_charges": {"M": 1.4, "X": -2.29, "Y": -0.01, "H": -0.01}, "Y's_neighbours_Å": "H 0.75", "gap_at_Γ_eV": {"r²SCAN+rVV10": 2.59, "PBE0-D3(BJ)": 4.05}}, "top": {"distances_Å": {"M–X": 1.93, "M–Y": 1.82, "Y–H": 1.06, "X–H": 1.28}, "Bader_charges": {"M": 1.45, "X": -2.12, "Y": -0.45, "H": 0.33}, "gap_at_Γ_eV": {"r²SCAN+rVV10": 2.64, "PBE0-D3(BJ)": 4.09}}, "products": {"distances_Å": {"M–X": 2.07, "M–Y": 1.56, "Y–H": 1.88, "X–H": 1.03}, "Bader_charges": {"M": 1.82, "X": -2.0, "Y": -0.63, "H": 0.44}, "Y's_neighbours_Å": "Si 1.56", "gap_at_Γ_eV": {"r²SCAN+rVV10": 2.49, "PBE0-D3(BJ)": 3.9}}, "atoms_about_M_at_the_top_Å": "Si(M) 0.00 0.00 0.00; N -1.47 -0.64 -0.77; H(Y) 1.67 0.61 0.37; H(H) 1.85 -0.31 -0.12; N(X) 1.26 -1.20 -0.82; Si -0.89 -0.48 2.04; Si -0.19 2.35 0.01; N -2.42 0.36 1.48; Si 1.50 -0.76 -2.50; N 1.23 1.00 -2.64; N 0.45 2.72 1.57; Si 1.29 -2.90 -0.16; N -0.29 -3.15 0.64; Si 1.19 2.55 -1.77; N 0.08 -1.49 -3.14; H 3.11 1.28 1.94; N 2.76 -2.69 0.77; H 3.97 -0.76 -0.47; Si 4.22 -2.14 0.00", "rates": {"25 °C": {"log10_prefactor_per_s": 12.9, "log10_rate_once_there_per_s": -5.5, "log10_rate_at_1_bar_per_s": -16.1, "its_range_over_the_methods": [-18.0, -14.0], "free_energy_of_reaction_eV": 1.22}, "400 °C": {"log10_prefactor_per_s": 12.4, "log10_rate_once_there_per_s": 4.2, "log10_rate_at_1_bar_per_s": -3.5, "its_range_over_the_methods": [-4.3, -2.6], "free_energy_of_reaction_eV": 1.73}, "900 °C": {"log10_prefactor_per_s": 12.1, "log10_rate_once_there_per_s": 7.4, "log10_rate_at_1_bar_per_s": 0.8, "its_range_over_the_methods": [0.4, 1.4], "free_energy_of_reaction_eV": 2.41}}}}, {"cell": 1, "atoms_M_and_X": [48, 53], "chosen_for": "being typical", "outcome": "The path has one saddle. The products' lowest form is 0.27 eV under the path's own end. M and X stay bonded in the products.", "over_the_free_gas_and_the_bare_film_eV": {"before the top": {"r²SCAN+rVV10": -0.07, "r²SCAN": 0.05, "rev-vdW-DF2": -0.07, "PBE0-D3(BJ)": -0.12}, "top": {"r²SCAN+rVV10": 2.29, "r²SCAN": 2.4, "rev-vdW-DF2": 2.27, "PBE0-D3(BJ)": 2.2}, "products": {"r²SCAN+rVV10": 1.12, "r²SCAN": 1.23, "rev-vdW-DF2": 1.09, "PBE0-D3(BJ)": 0.96}}, "barrier_eV": {"r²SCAN+rVV10": 2.36, "r²SCAN": 2.36, "rev-vdW-DF2": 2.34, "PBE0-D3(BJ)": 2.32}, "r²SCAN+rVV10": {"zero-point_energies_to_add_eV": {"before the top": 0.08, "top": 0.14, "products": 0.28}, "top's_imaginary_wavenumber_with_the_rest_of_the_film_held_per_cm": 1421, "bare_film": {"M's_neighbours_Å": "N 1.71, N 1.73, N 1.74, N 1.75", "X's_neighbours_Å": "Si 1.71, Si 1.76, Si 1.80", "angles_at_X_from_M_degrees": [105, 117], "distances_Å": {"M–X": 1.71}, "Bader_charges": {"M": 3.08, "X": -2.31}, "gap_at_Γ_eV": {"r²SCAN+rVV10": 2.51, "PBE0-D3(BJ)": 3.99}}, "before the top": {"distances_Å": {"M–X": 1.71, "M–Y": 4.25, "Y–H": 0.75, "X–H": 4.34}, "Bader_charges": {"M": 3.08, "X": -2.31, "Y": 0.0, "H": -0.01}, "Y's_neighbours_Å": "H 0.75", "gap_at_Γ_eV": {"r²SCAN+rVV10": 2.51, "PBE0-D3(BJ)": 4.0}}, "top": {"distances_Å": {"M–X": 1.81, "M–Y": 1.67, "Y–H": 1.13, "X–H": 1.27}, "Bader_charges": {"M": 3.06, "X": -2.13, "Y": -0.55, "H": 0.36}, "other_bonds_changed": {"made": {"Si(M)–H(H)": 1}}, "gap_at_Γ_eV": {"r²SCAN+rVV10": 2.47, "PBE0-D3(BJ)": 3.95}}, "products": {"distances_Å": {"M–X": 1.86, "M–Y": 1.53, "Y–H": 2.29, "X–H": 1.03}, "Bader_charges": {"M": 3.02, "X": -2.0, "Y": -0.68, "H": 0.45}, "Y's_neighbours_Å": "Si 1.53", "gap_at_Γ_eV": {"r²SCAN+rVV10": 2.47, "PBE0-D3(BJ)": 3.94}}, "atoms_about_M_at_the_top_Å": "Si(M) 0.00 0.00 0.00; H(Y) -1.35 -0.11 -0.98; N -1.10 0.44 1.26; H(H) -0.90 0.90 -1.20; N 0.46 -1.65 -0.37; N(X) 0.28 1.36 -1.17; N 1.38 0.47 1.14; Si 0.23 0.74 2.37; Si 1.82 -1.62 -1.49; H -0.20 2.68 0.99; Si 0.69 2.82 -0.15; Si 0.45 0.81 -2.90; Si -2.66 -0.29 1.53; H -2.79 -1.55 0.79; N 1.45 -0.64 -2.95; H -3.40 -0.69 -1.00; N -1.28 1.08 -3.28; H -1.28 2.09 -3.03; H -3.52 1.73 -1.13; Si -4.17 0.45 -1.52; N 2.11 3.31 -2.51", "rates": {"25 °C": {"log10_prefactor_per_s": 11.0, "log10_rate_once_there_per_s": -28.8, "log10_rate_at_1_bar_per_s": -33.5, "its_range_over_the_methods": [-35.4, -31.8], "free_energy_of_reaction_eV": 1.71}, "400 °C": {"log10_prefactor_per_s": 11.0, "log10_rate_once_there_per_s": -6.6, "log10_rate_at_1_bar_per_s": -11.3, "its_range_over_the_methods": [-12.1, -10.6], "free_energy_of_reaction_eV": 2.22}, "900 °C": {"log10_prefactor_per_s": 10.9, "log10_rate_once_there_per_s": 0.8, "log10_rate_at_1_bar_per_s": -3.8, "its_range_over_the_methods": [-4.2, -3.3], "free_energy_of_reaction_eV": 2.91}}}}, {"cell": 3, "atoms_M_and_X": [17, 55], "chosen_for": "low products", "outcome": "The path has one saddle.", "over_the_free_gas_and_the_bare_film_eV": {"before the top": {"r²SCAN+rVV10": 0.16, "r²SCAN": 0.28, "rev-vdW-DF2": 0.17, "PBE0-D3(BJ)": 0.08}, "top": {"r²SCAN+rVV10": 1.85, "r²SCAN": 1.97, "rev-vdW-DF2": 1.84, "PBE0-D3(BJ)": 1.73}, "products": {"r²SCAN+rVV10": -0.72, "r²SCAN": -0.64, "rev-vdW-DF2": -0.52, "PBE0-D3(BJ)": -0.95}}, "barrier_eV": {"r²SCAN+rVV10": 1.69, "r²SCAN": 1.7, "rev-vdW-DF2": 1.67, "PBE0-D3(BJ)": 1.66}, "r²SCAN+rVV10": {"zero-point_energies_to_add_eV": {"before the top": 0.12, "top": 0.1, "products": 0.3}, "top's_imaginary_wavenumber_with_the_rest_of_the_film_held_per_cm": 1216, "bare_film": {"M's_neighbours_Å": "N 1.79, N 1.79, N 1.79, Si 2.25", "X's_neighbours_Å": "Si 1.72, Si 1.79, Si 1.85", "angles_at_X_from_M_degrees": [111, 128], "distances_Å": {"M–X": 1.79}, "Bader_charges": {"M": 1.93, "X": -2.28}, "gap_at_Γ_eV": {"r²SCAN+rVV10": 2.65, "PBE0-D3(BJ)": 4.08}}, "before the top": {"distances_Å": {"M–X": 1.79, "M–Y": 3.07, "Y–H": 0.74, "X–H": 2.38}, "Bader_charges": {"M": 1.92, "X": -2.28, "Y": -0.04, "H": 0.02}, "Y's_neighbours_Å": "H 0.74", "gap_at_Γ_eV": {"r²SCAN+rVV10": 2.65, "PBE0-D3(BJ)": 4.07}}, "top": {"distances_Å": {"M–X": 1.98, "M–Y": 1.85, "Y–H": 1.11, "X–H": 1.21}, "Bader_charges": {"M": 1.8, "X": -2.13, "Y": -0.5, "H": 0.39}, "gap_at_Γ_eV": {"r²SCAN+rVV10": 2.65, "PBE0-D3(BJ)": 4.07}}, "products": {"distances_Å": {"M–X": 2.62, "M–Y": 1.48, "Y–H": 2.8, "X–H": 1.02}, "Bader_charges": {"M": 2.17, "X": -1.98, "Y": -0.68, "H": 0.44}, "Y's_neighbours_Å": "Si 1.48", "gap_at_Γ_eV": {"r²SCAN+rVV10": 2.55, "PBE0-D3(BJ)": 3.97}}, "atoms_about_M_at_the_top_Å": "Si(M) 0.00 0.00 0.00; N -0.65 -1.36 0.93; N 1.15 -0.92 -1.10; H(Y) -1.20 0.87 1.11; H(H) -0.32 1.55 1.10; N(X) 0.70 1.78 0.50; Si -1.32 0.94 -1.52; H 0.67 -0.93 -2.00; Si -1.19 -2.60 -0.19; Si 0.24 3.02 -0.79; N -1.39 2.61 -1.14; Si 2.21 2.13 1.28; N 1.43 2.64 -2.01; H 2.34 1.41 2.55; N 3.34 1.74 0.04; H -1.93 0.05 3.43; N -3.77 1.97 0.51; N -0.40 3.72 2.25; N 2.27 3.83 1.46; Si 0.79 4.61 1.43", "rates": {"25 °C": {"log10_prefactor_per_s": 12.9, "log10_rate_once_there_per_s": -15.7, "log10_rate_at_1_bar_per_s": -25.4, "its_range_over_the_methods": [-27.5, -23.5], "free_energy_of_reaction_eV": -0.12}, "400 °C": {"log10_prefactor_per_s": 12.5, "log10_rate_once_there_per_s": -0.2, "log10_rate_at_1_bar_per_s": -7.6, "its_range_over_the_methods": [-8.6, -6.8], "free_energy_of_reaction_eV": 0.4}, "900 °C": {"log10_prefactor_per_s": 12.2, "log10_rate_once_there_per_s": 5.0, "log10_rate_at_1_bar_per_s": -1.6, "its_range_over_the_methods": [-2.1, -1.1], "free_energy_of_reaction_eV": 1.09}}}}, {"cell": 3, "atoms_M_and_X": [36, 78], "chosen_for": "a low top", "outcome": "The path has one saddle.", "over_the_free_gas_and_the_bare_film_eV": {"before the top": {"r²SCAN+rVV10": -0.11, "r²SCAN": -0.01, "rev-vdW-DF2": -0.12, "PBE0-D3(BJ)": -0.16}, "top": {"r²SCAN+rVV10": 1.21, "r²SCAN": 1.3, "rev-vdW-DF2": 1.32, "PBE0-D3(BJ)": 1.07}, "products": {"r²SCAN+rVV10": -0.43, "r²SCAN": -0.35, "rev-vdW-DF2": -0.2, "PBE0-D3(BJ)": -0.67}}, "barrier_eV": {"r²SCAN+rVV10": 1.32, "r²SCAN": 1.31, "rev-vdW-DF2": 1.44, "PBE0-D3(BJ)": 1.23}, "r²SCAN+rVV10": {"zero-point_energies_to_add_eV": {"before the top": 0.06, "top": 0.11, "products": 0.29}, "top's_imaginary_wavenumber_with_the_rest_of_the_film_held_per_cm": 833, "bare_film": {"M's_neighbours_Å": "N 1.71, N 1.72, N 1.82, N 1.85", "X's_neighbours_Å": "Si 1.77, Si 1.84, Si 1.85", "angles_at_X_from_M_degrees": [110, 131], "distances_Å": {"M–X": 1.85}, "Bader_charges": {"M": 3.03, "X": -2.25}, "gap_at_Γ_eV": {"r²SCAN+rVV10": 2.65, "PBE0-D3(BJ)": 4.08}}, "before the top": {"distances_Å": {"M–X": 1.85, "M–Y": 4.33, "Y–H": 0.75, "X–H": 2.8}, "Bader_charges": {"M": 3.03, "X": -2.25, "Y": -0.01, "H": 0.0}, "Y's_neighbours_Å": "H 0.75", "gap_at_Γ_eV": {"r²SCAN+rVV10": 2.65, "PBE0-D3(BJ)": 4.08}}, "top": {"distances_Å": {"M–X": 2.15, "M–Y": 1.78, "Y–H": 0.88, "X–H": 1.51}, "Bader_charges": {"M": 3.04, "X": -2.15, "Y": -0.37, "H": 0.23}, "gap_at_Γ_eV": {"r²SCAN+rVV10": 2.57, "PBE0-D3(BJ)": 4.0}}, "products": {"distances_Å": {"M–X": 2.81, "M–Y": 1.47, "Y–H": 1.59, "X–H": 1.01}, "Bader_charges": {"M": 3.01, "X": -2.0, "Y": -0.7, "H": 0.45}, "Y's_neighbours_Å": "Si 1.47", "gap_at_Γ_eV": {"r²SCAN+rVV10": 2.62, "PBE0-D3(BJ)": 4.05}}, "atoms_about_M_at_the_top_Å": "Si(M) 0.00 0.00 0.00; N -0.80 -1.13 0.99; N 0.02 1.58 0.69; H(Y) 0.41 0.08 -1.73; N 1.57 -0.88 0.02; H(H) -0.47 0.17 -1.73; N(X) -1.84 0.24 -1.09; Si -0.88 -2.74 0.40; Si -1.58 2.14 1.27; Si -2.37 -0.79 1.64; Si -2.61 -1.32 -1.13; N -1.47 -2.69 -1.23; Si 2.77 0.66 -2.07; Si -2.95 1.59 -1.21; N -2.29 2.89 -0.14; N -3.44 -1.48 0.43; N -0.43 3.09 -2.22; Si 1.27 2.74 -2.38; Si 2.32 -1.69 -3.05; H 1.10 -1.42 -3.88; N -3.81 -1.24 -2.32; N -4.59 1.06 -0.83", "rates": {"25 °C": {"log10_prefactor_per_s": 10.6, "log10_rate_once_there_per_s": -11.8, "log10_rate_at_1_bar_per_s": -14.8, "its_range_over_the_methods": [-16.5, -12.4], "free_energy_of_reaction_eV": 0.16}, "400 °C": {"log10_prefactor_per_s": 10.5, "log10_rate_once_there_per_s": 0.6, "log10_rate_at_1_bar_per_s": -2.8, "its_range_over_the_methods": [-3.6, -1.8], "free_energy_of_reaction_eV": 0.66}, "900 °C": {"log10_prefactor_per_s": 10.4, "log10_rate_once_there_per_s": 4.7, "log10_rate_at_1_bar_per_s": 1.3, "its_range_over_the_methods": [0.8, 1.9], "free_energy_of_reaction_eV": 1.33}}}}, {"cell": 3, "atoms_M_and_X": [39, 73], "chosen_for": "being typical", "outcome": "The path has one saddle.", "over_the_free_gas_and_the_bare_film_eV": {"before the top": {"r²SCAN+rVV10": 0.59, "r²SCAN": 0.69, "rev-vdW-DF2": 0.62, "PBE0-D3(BJ)": 0.45}, "top": {"r²SCAN+rVV10": 2.51, "r²SCAN": 2.62, "rev-vdW-DF2": 2.47, "PBE0-D3(BJ)": 2.39}, "products": {"r²SCAN+rVV10": 1.09, "r²SCAN": 1.17, "rev-vdW-DF2": 1.18, "PBE0-D3(BJ)": 0.88}}, "barrier_eV": {"r²SCAN+rVV10": 1.92, "r²SCAN": 1.92, "rev-vdW-DF2": 1.85, "PBE0-D3(BJ)": 1.94}, "r²SCAN+rVV10": {"zero-point_energies_to_add_eV": {"before the top": 0.13, "top": 0.15, "products": 0.26}, "top's_imaginary_wavenumber_with_the_rest_of_the_film_held_per_cm": 1143, "bare_film": {"M's_neighbours_Å": "H 1.48, N 1.74, N 1.79, Si 2.37", "X's_neighbours_Å": "Si 1.72, Si 1.79, Si 1.79", "angles_at_X_from_M_degrees": [108, 115], "distances_Å": {"M–X": 1.79}, "Bader_charges": {"M": 2.06, "X": -2.29}, "gap_at_Γ_eV": {"r²SCAN+rVV10": 2.65, "PBE0-D3(BJ)": 4.08}}, "before the top": {"distances_Å": {"M–X": 1.79, "M–Y": 3.56, "Y–H": 0.74, "X–H": 4.3}, "Bader_charges": {"M": 2.05, "X": -2.29, "Y": 0.0, "H": -0.04}, "Y's_neighbours_Å": "H 0.74", "gap_at_Γ_eV": {"r²SCAN+rVV10": 2.61, "PBE0-D3(BJ)": 4.04}}, "top": {"distances_Å": {"M–X": 2.19, "M–Y": 1.61, "Y–H": 0.97, "X–H": 1.4}, "Bader_charges": {"M": 2.12, "X": -2.1, "Y": -0.49, "H": 0.31}, "other_bonds_changed": {"made": {"Si(M)–H(H)": 1}}, "gap_at_Γ_eV": {"r²SCAN+rVV10": 2.59, "PBE0-D3(BJ)": 4.01}}, "products": {"distances_Å": {"M–X": 2.73, "M–Y": 1.48, "Y–H": 2.21, "X–H": 1.04}, "Bader_charges": {"M": 2.04, "X": -2.01, "Y": -0.65, "H": 0.46}, "Y's_neighbours_Å": "Si 1.48", "gap_at_Γ_eV": {"r²SCAN+rVV10": 2.5, "PBE0-D3(BJ)": 3.92}}, "atoms_about_M_at_the_top_Å": "Si(M) 0.00 0.00 0.00; H -1.00 -1.14 -0.06; H(Y) 0.03 -0.41 1.55; H(H) 0.59 0.38 1.61; N 1.59 -0.66 -0.38; N(X) 0.91 1.65 1.10; Si -1.08 1.43 -1.53; H 1.79 -0.82 -1.36; N -1.81 1.24 1.32; H 0.10 -2.92 -0.37; Si -0.44 2.30 1.93; Si 2.85 -0.74 0.75; N 2.06 -0.90 2.34; Si 2.53 2.16 0.66; Si 1.34 3.15 -1.31; N 3.74 0.78 0.80; Si 1.76 -2.58 2.64; N -0.28 1.93 3.60; N -1.82 -0.70 3.75; N -0.59 4.03 2.06; N 3.13 3.48 1.73", "rates": {"25 °C": {"log10_prefactor_per_s": 12.2, "log10_rate_once_there_per_s": -20.1, "log10_rate_at_1_bar_per_s": -37.2, "its_range_over_the_methods": [-39.1, -35.4], "free_energy_of_reaction_eV": 1.66}, "400 °C": {"log10_prefactor_per_s": 12.1, "log10_rate_once_there_per_s": -2.2, "log10_rate_at_1_bar_per_s": -12.9, "its_range_over_the_methods": [-13.7, -12.1], "free_energy_of_reaction_eV": 2.16}, "900 °C": {"log10_prefactor_per_s": 12.0, "log10_rate_once_there_per_s": 3.8, "log10_rate_at_1_bar_per_s": -4.7, "its_range_over_the_methods": [-5.1, -4.2], "free_energy_of_reaction_eV": 2.84}}}}], "run_times": ["r²SCAN+rVV10 relaxation of the film alone, in VASP, 3 runs (124 atoms): 217 to 286 s each on 16 vCPUs (AMD EPYC, Intel Xeon).", "a search for the reaction's paths with the learned potential PET-MAD and D3(BJ), 3 runs (126 atoms): 2,456 to 2,920 s each on 32 vCPUs (AMD EPYC).", "r²SCAN+rVV10 search for the saddle and its two sides, in VASP, with the learned potential PET-MAD choosing the steps, 6 runs (126 atoms): 1,436 to 2,178 s each on 16 vCPUs (AMD EPYC, Intel Xeon).", "r²SCAN+rVV10 relaxation of the products, in VASP, with the learned potential PET-MAD choosing the steps, 6 runs (126 atoms): 189 to 411 s each on 16 vCPUs (AMD EPYC, Intel Xeon).", "single points in r²SCAN+rVV10, then rev-vdW-DF2, then r²SCAN, then PBE0-D3(BJ), in VASP, 21 runs (2 to 126 atoms): 162 to 1,662 s each on 16 vCPUs (AMD EPYC, Intel Xeon).", "r²SCAN+rVV10 vibrations of the reacting atoms, by finite differences, in VASP, 24 runs (124 to 126 atoms): 617 to 1,828 s each on 16 vCPUs (AMD EPYC, Intel Xeon).", "r²SCAN+rVV10 single points with no spin, opposed spins and as a triplet, in VASP, 12 runs (126 atoms): 466 to 1,030 s each on 16 vCPUs (AMD EPYC, Intel Xeon).", "r²SCAN+rVV10 relaxation of the film once the gas is taken out, in VASP, with the learned potential PET-MAD choosing the steps, 6 runs (124 atoms): 136 to 308 s each on 16 vCPUs (AMD EPYC, Intel Xeon).", "r²SCAN+rVV10 relaxation and vibrations of the free gas, in VASP (2 atoms): 198 s on 16 vCPUs (AMD EPYC)."]}